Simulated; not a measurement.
{"formula": "C15H15N5O4", "space_group": "P-1", "property": "effective masses", "method": {"name": "r²SCAN+rVV10 without spin–orbit coupling or phonons, as the bare bands' conductivity masses, averaged over each edge's carriers at 300 K", "program": "The DFT code and BoltzTraP2 26.3.1"}, "notes": ["A carrier's mass is the harmonic mean over directions.", "The distance to the next band is the least at one k-point, among the states within 0.1 eV of the edge.", "A density-of-states mass gives the effective density of states at 300 K, and can lie under the conductivity mass where a band isn't parabolic.", "Values are capped at 50 mₑ. A heavier mass is only rough, and the interpolation's noise can make it far too light.", "Coordinates of k are in the reciprocal axes of the conventional cell."], "caution": "The crystal's structure or ground state is in some doubt; see the notes after the results.", "values": {"electron_mass_mₑ": 19, "electron_masses_by_direction_mₑ": {"at 18° from [1−1−1]": 10, "at 18° from [110]": 23, "at 17° from [101]": 48}, "electron_density_of_states_mass_mₑ": 11, "effective_density_of_conduction_states_at_300_K_per_cm3": 9.6e+20, "conduction_bottom_at": "near k = (0.33, −0.08, 0.33)", "distance_to_the_next_conduction_band_eV": 0.03, "hole_mass_mₑ": 12, "hole_masses_by_direction_mₑ": {"at 6° from [110]": 4.8, "at 14° from a": 37, "at 4° from the normal to the ab plane": "over 50"}, "hole_density_of_states_mass_mₑ": 8.5, "effective_density_of_valence_states_at_300_K_per_cm3": 6.2e+20, "valence_top_at": "zone-boundary point k = (0, 0.5, −0.5)", "distance_to_the_next_valence_band_eV": 0.0}, "structure": {"cell": {"a": 6.948, "b": 10.84, "c": 11.213, "alpha": 118.82, "beta": 88.94, "gamma": 107.31}, "sites": [["C", "2i", 0.0598, 0.2782, 0.504], ["C", "2i", 0.2241, 0.7178, 0.1218], ["C", "2i", 0.2241, 0.85, 0.129], ["C", "2i", 0.2297, 0.5981, 0.997], ["C", "2i", 0.2342, 0.6079, 0.8772], ["C", "2i", 0.2366, 0.7385, 0.883], ["C", "2i", 0.2323, 0.8614, 0.0082], ["C", "2i", 0.2094, 0.9595, 0.3674], ["C", "2i", 0.23, 0.414, 0.3967], ["C", "2i", 0.2541, 0.1377, 0.9287], ["C", "2i", 0.2849, 0.5498, 0.5194], ["C", "2i", 0.2871, 0.4112, 0.2743], ["C", "2i", 0.3882, 0.6816, 0.5203], ["C", "2i", 0.3885, 0.5438, 0.2758], ["C", "2i", 0.4368, 0.6787, 0.3981], ["H", "2i", 0.0159, 0.6395, 0.4412], ["H", "2i", 0.0493, 0.8328, 0.5338], ["H", "2i", 0.0729, 0.8698, 0.3553], ["H", "2i", 0.19, 0.2982, 0.5719], ["H", "2i", 0.2172, 0.707, 0.2128], ["H", "2i", 0.2275, 0.4951, 0.9916], ["H", "2i", 0.2363, 0.5121, 0.7808], ["H", "2i", 0.2033, 0.0655, 0.4491], ["H", "2i", 0.2169, 0.1758, 0.1598], ["H", "2i", 0.2383, 0.7506, 0.7925], ["H", "2i", 0.2469, 0.5521, 0.6141], ["H", "2i", 0.3461, 0.9407, 0.3914], ["H", "2i", 0.4285, 0.7869, 0.6166], ["H", "2i", 0.4335, 0.5393, 0.1813], ["H", "2i", 0.5172, 0.7804, 0.397], ["O", "2i", 0.1236, 0.2811, 0.3834], ["O", "2i", 0.2158, 0.9703, 0.2454], ["O", "2i", 0.247, 0.2548, 0.8035], ["O", "2i", 0.2972, 0.0414, 0.6996], ["N", "2i", 0.2288, 0.9948, 0.0218], ["N", "2i", 0.2521, 0.0052, 0.9128], ["N", "2i", 0.2449, 0.2728, 0.1556], ["N", "2i", 0.2672, 0.1452, 0.8024], ["N", "2i", 0.2614, 0.2653, 0.0369]], "relaxed_in": "r²SCAN+rVV10", "starting_structure": "a measured one from the Crystallography Open Database"}, "ground_state": {"method": "r²SCAN+rVV10", "program": "dft", "energy_above_hull_meV_per_atom": 390, "magnetic_order": "none"}, "notes_on_the_results": {"notes": ["Holes, whose edge lies at the zone-boundary point k = (0, 0.5, −0.5): 4.83 mₑ at 6° from [110], 37.4 at 14° from a and 99 at 4° from the normal to the ab plane, with a harmonic mean of 12.3. Their density-of-states mass, with all bands and valleys, is 8.52 mₑ. At the edge's own wavevector, the next band lies 0.06 eV lower. Among the states within 0.1 eV of the edge, that vertical distance falls to zero.", "The remaining notes are on the crystal's structure and ground state.", "Its volume ends 5% smaller than in the measured structure from which it began. The calculation leaves out thermal and zero-point expansion.", "In our tests on crystals of molecules, so narrow a gap in r²SCAN+rVV10 was typically 25 to 40% narrower than HSE06's, which may itself be too narrow."], "on_the_method": {"known_error": "We have no test on crystals of molecules or on bands as narrow as its electrons' and holes', whose masses depend strongly on the functional, and whose real carriers often hop as small polarons."}}, "run_times": {"this_property": ["r²SCAN+rVV10 single point with band energies, 5 runs (78 atoms, 18 k-points): from 17 s (bands at 1 k-point) to 2.3 min (bands at 320 k-points) on 16 vCPUs (Intel Xeon), summing to 7.4 min.", "BoltzTraP2, band interpolation and Boltzmann transport (78 atoms, 6 bands, 296 irreducible k-points): 3 s on 4 vCPUs (Intel Xeon).", "Together these used 2.0 vCPU-hours."]}}